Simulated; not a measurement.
{"formula": "KLiHfCl6", "space_group": "P-31c", "property": "lattice thermal conductivity", "of": {"temperature_K": 300}, "method": {"name": "the phonons' Boltzmann equation with three-phonon, four-phonon and isotope scattering, and wave-like tunnelling between branches, on forces from r²SCAN+rVV10", "program": "The DFT code, phono3py 4.13 and FourPhonon 1.3, with our own scripts for the force constants", "known_error": "In our tests near 300 K, some in PBEsol, crystals that were too anharmonic for this method or had imaginary modes came out at 0.3 to 4 times the measured value."}, "notes": ["The crystal is taken as perfectly ordered, and any mixing of its elements on one kind of site, as in a solid solution, would usually lower the conductivity, and greatly if their masses differ widely.", "Wavevectors q are in the reciprocal axes of the conventional cell.", "The values leave out spin–orbit coupling.", "The remaining notes are on the crystal's structure and ground state.", "The gap of a halide in r²SCAN+rVV10 is typically 25 to 35% too narrow, by our tests."], "caution": "Some of these results are doubtful; see the notes after them.", "values": {"conductivity_W_per_m_K": null}, "structure": {"cell": {"a": 6.496, "c": 13.368}, "sites": [["K", "2b", 0, 0, 0], ["Li", "2c", "1/3", "2/3", 0.25], ["Hf", "2d", "2/3", "1/3", 0.25], ["Cl", "12i", 0.0109, 0.3745, 0.6439]], "relaxed_in": "r²SCAN+rVV10", "starting_structure": "a calculated one from the Alexandria database"}, "ground_state": {"method": "r²SCAN+rVV10", "program": "dft", "energy_above_hull_meV_per_atom": 18, "magnetic_order": "none"}, "notes_on_the_results": {"notes": ["The conductivity isn't settled, since at 300 K the calculated widths of its phonons are on average 17.2% of their frequencies, counting none as over 100%, and we trust this perturbation theory only up to 8%. The fitted force constants give no imaginary phonon.", "The solution itself came to 0.55 W/(m K), as a mean over directions. That and the figures below may be far off, and count as no values. In our tests, crystals that were too anharmonic mostly came out at 0.4 to 0.9 times their measured conductivities, but CuI at 4 times. The force constants were fitted to the forces in 78 randomly displaced supercells, with Born charges found by perturbation theory with r²SCAN.", "By direction, the solution came to 0.59 W/(m K) in the plane of a and b, and 0.47 along c.", "The heat capacity is 1.43 MJ/(m³ K). In displacements as large as classical thermal motion's, the cubic forces are 23% of the harmonic ones. The strongest bonds set that figure, which says little of a loosely held atom. Over all the modes, most of which carry little heat, the phonons' widths are on average 17.2% of their frequencies. Four-phonon collisions make 27% of the scattering of those that carry the heat.", "Half of the heat is carried by phonons below 25 cm⁻¹, and nine tenths below 124, in a spectrum that reaches 353. Half is carried by free paths of over 2.7 nm, in modes that hold 1.2% of the heat capacity. Half is carried by phonons that are faster than 1.6 km/s, and half by those that live longer than 1.6 ps. These medians follow whichever modes still carry the heat, so more scattering can raise them.", "By frequency, in steps of 20 cm⁻¹ from zero, the shares of the heat are 41, 25, 10, 6, 4, 3, 3, 2 and 1%, with 4% above 180. By branch, counted from the lowest at each wavevector, the first 6 carry 13, 26, 15, 5, 5 and 7%, and the other 48 together 29%.", "These are the 8 modes with the largest shares of the heat on this mesh of 405 wavevectors, each with its number of equivalent wavevectors, its frequency, speed and lifetime, and their joint share: branch 2 at q = (1/9, 0, 1/5), ×12, 14 cm⁻¹, 2.3 km/s, 12 ps, 11.7%; branch 2 at q = (1/9, 0, 0), ×6, 15 cm⁻¹, 2.2 km/s, 12 ps, 6.3%; branch 3 at q = (1/9, 0, 0), ×6, 22 cm⁻¹, 3.3 km/s, 4.2 ps, 5.2%; branch 3 at q = (0, 0, 1/5), ×2, 11 cm⁻¹, 2.1 km/s, 22 ps, 3.6%; branch 1 at q = (1/9, 0, 1/5), ×12, 11 cm⁻¹, 1.6 km/s, 6.8 ps, 3.0%; branch 2 at q = (1/9, 0, 2/5), ×12, 19 cm⁻¹, 2.0 km/s, 4.3 ps, 2.4%; branch 2 at q = (0, 0, 1/5), ×2, 9 cm⁻¹, 1.8 km/s, 18 ps, 1.6%; branch 1 at q = (0, 0, 1/5), ×2, 9 cm⁻¹, 1.8 km/s, 18 ps, 1.6%. The modes nearest Γ also stand for the longer waves that the mesh misses, so their shares, and those of the lowest frequencies, depend on the mesh. The four-phonon rates are sampled at random, so the lifetime and share of a mode that is scattered mostly that way can be far off.", "It would be 20% higher without four-phonon scattering, the same with one isotope of each element, and 1% lower by relaxation times, which treat every collision as resisting the flow. Tunnelling between modes gives 60% of it, or 0.33 W/(m K), which is left out of the shares of the heat above. Our own correction for the longest sound waves, which phono3py's mesh samples poorly, gives 5% of the conductivity. In grains of 100 nm, whose walls scatter every phonon, it is 0.52 W/(m K), or 95% as much. That includes 0.33 W/(m K) of tunnelling, which was calculated again with the walls' scattering added to the modes' widths. Of the heat in those grains, tunnelling aside, half is carried below 28 cm⁻¹ and nine tenths below 131, and the lowest three branches carry 50%. With tunnelling, the conductivity within such a grain is 0.56 W/(m K) along a, 0.56 along b and 0.45 along c. Tunnelling isn't calculated again for the mean values without four-phonon scattering and with one isotope of each element, but is held at 0.33 W/(m K).", "By the fitted force constants, the lowest optical mode at Γ is 30 cm⁻¹, moving the atoms mostly perpendicular to c, with 55% of its kinetic energy on Cl and 44% on Hf; and the lowest mode of the waves that double the cell, at M, is 13 cm⁻¹, with 68% of its kinetic energy on Cl and 30% on Hf. Under 40 cm⁻¹ the fit can be off by tens of cm⁻¹, and can hide a weak instability. A mode can be low because its atoms are heavy, so these shares needn't show which atom is held most loosely.", "At 300 K its phonons are strongly damped. Heat then also shifts their frequencies, which is left out, and can change the value by a third or more.", "In its harmonic spectrum, by frozen waves, a mode at Γ or on the zone's boundary is too soft, beside the calculation's noise, to be sure of its frequency or that it's real."]}, "run_times": {"this_property": ["Drawing of randomly displaced supercells: 1 s on 4 vCPUs (Intel Xeon).", "r²SCAN+rVV10 single point, 68 runs: from 5 s (54 atoms, 4 k-points) to 34 s (90 atoms, 2 k-points) on 16 vCPUs, summing to 18 min.", "r²SCAN+rVV10 single point, 14 runs (54 atoms, 2 k-points): 21 to 32 s each on 4 vCPUs (Intel Xeon), summing to 6.3 min.", "r²SCAN DFPT permittivity and Born charges with their ground state (18 atoms, 32 k-points, further k-points of its own for the field's response): 16 s on 16 vCPUs (Intel Xeon).", "phono3py and FourPhonon, phonon Boltzmann transport with three-phonon scattering and randomly sampled four-phonon processes, after a fit of force constants to given forces (18 atoms, 405 three-phonon q-points): 4.1 min on 16 vCPUs (AMD EPYC).", "Together these used 6.3 vCPU-hours."]}}